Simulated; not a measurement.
{"formula": "C8H18BrLiN2O4", "space_group": "Fdd2", "property": "Bader charges", "method": {"name": "r²SCAN+rVV10, with Bader's analysis of the density", "program": "our DFT code", "known_error": "In our tests on over 100 crystals, our DFT code's and VASP's mean charges of an element differed by 0.01 e in the median, and by about 0.3 e at most, in perchlorates, where our DFT code's match a calculation with all the electrons."}, "notes": ["Sites are numbered by element in the order of the structure's list, and are given only where an element's atoms differ by 0.05 e or more.", "A Bader charge is not an oxidation state: in a salt it's usually smaller, and in an alloy it also counts how the atoms share the space.", "Our own script averages the atoms' charges, and gives any maximum of the density on a bond between two like atoms of a non-metal or metalloid to those atoms.", "The remaining notes are on the crystal's structure and ground state.", "The gap in r²SCAN+rVV10 is typically 20 to 30% too narrow, by our tests."], "structure": {"cell": {"a": 14.186, "b": 14.751, "c": 12.225}, "sites": [["Li", "8a", 0, 0, 0.001], ["C", "16b", 0.0208, 0.1995, 0.3859], ["C", "16b", 0.0753, 0.2493, 0.041], ["C", "16b", 0.0966, 0.2369, 0.5613], ["C", "16b", 0.1008, 0.1645, 0.1046], ["O", "16b", 0.0555, 0.0931, 0.0894], ["O", "16b", 0.079, 0.4229, 0.417], ["N", "16b", 0.0176, 0.2577, 0.4853], ["H", "16b", 0.0099, 0.1295, 0.4112], ["H", "16b", 0.0296, 0.325, 0.4603], ["H", "16b", 0.0355, 0.2785, 0.8312], ["H", "16b", 0.0752, 0.3097, 0.0925], ["H", "16b", 0.0892, 0.2081, 0.3475], ["H", "16b", 0.0902, 0.1665, 0.5871], ["H", "16b", 0.0922, 0.2822, 0.6313], ["H", "16b", 0.0877, 0.4985, 0.7674], ["H", "16b", 0.12, 0.0079, 0.7284], ["Br", "8a", 0, 0, 0.5676]], "relaxed_in": "r²SCAN+rVV10", "starting_structure": "a measured one from the Crystallography Open Database"}, "values": {"mean_charges_e": {"Li": 0.91, "C": 0.62, "O": -1.32, "N": -1.1, "H": 0.13, "Br": -0.77}, "charges_of_unlike_sites_e": {"C1": 0.23, "C2": 0.22, "C3": 0.24, "C4": 1.78, "H1": 0.09, "H2": 0.52, "H3": 0.06, "H4": 0.09, "H5": 0.08, "H6": 0.09, "H7": 0.06, "H8": 0.07, "H9": 0.13}, "mean_basin_volumes_Å3": {"Li": 3.0, "C": 8.2, "O": 17.8, "N": 8.7, "H": 5.8, "Br": 43.2}}, "ground_state": {"method": "r²SCAN+rVV10", "program": "our DFT code", "energy_above_hull_meV_per_atom": 120, "magnetic_order": "none"}, "notes_on_the_results": {"notes": ["The basins leave out 5% of the cell, where the density is under 0.001 electrons per bohr³."]}, "run_times": {"this_property": ["Our DFT code, r²SCAN+rVV10 single point with Bader charges (68 atoms, 4×4×4 k-mesh): 34 s on 16 vCPUs (AMD EPYC)."]}}